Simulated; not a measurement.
{"formula": "BaYb2O4", "space_group": "Pnma", "property": "magnetic ground state among collinear orders", "method": {"name": "r²SCAN", "program": "dft", "known_error": "On compounds of Ce, Yb and the actinides in our tests, it told rightly whether a magnet has a net moment or is an antiferromagnet in 29 of 41, and gave moments to 30 of 43 that have no magnetic order. Its competing phases and elements may have used any of our builds. Put on one zero, their energies agreed within 0.13 meV per atom in nine of ten, but about one magnetic run in fifty ended in another state."}, "notes": ["The moments are spins alone, and a site's is that within a sphere whose radius is about 0.4 of its atom's shortest bond.", "A label such as Yb1 counts that element's sites, in the structure's order.", "The values with spin–orbit coupling rest on a further run, with no atom moved and the spins started along c. All the others leave it out.", "r²SCAN binds trivalent Yb too weakly, by about 0.6 eV for each Yb atom beyond its usual error, and divalent YbCl₂ by 0.4, in our tests against measurement. It also puts Yb's filled 4f levels too high, which narrows the gap of a compound of divalent Yb or closes it.", "The ground state's band edges weren't searched for again with spin–orbit coupling, so its gap with that may be too wide. The ground state's two gaps alone don't show whether spin–orbit coupling has inverted the bands.", "Beside the open 4f shell of trivalent Ce, Eu or Yb, the gap in r²SCAN usually opens at the 4f levels, and was 4 to 8 times too narrow in our tests on five oxides.", "With spin–orbit coupling a gap in r²SCAN is usually too narrow, unless the bands are inverted, so it needn't be nearer the real one than the gap without."], "caution": "Some of these results are doubtful; see the notes after them.", "values": {"magnetic_order": "ferromagnetic", "kind_of_order_is_decided_in_this_method": false, "net_moment_μB_per_formula_unit": 2.0, "magnetisation_T": 0.22, "site_moments_μB": {"Yb1": 0.92, "Yb2": 0.92, "O1": 0.05, "O3": 0.04, "O4": 0.04}, "with_spin_orbit": {"sizes_of_spin_moments_μB": {"Yb": 0.84}, "net_spin_moment_μB_per_formula_unit": 1.83}, "without_it_on_the_same_k_points": {"sizes_of_spin_moments_μB": {"Yb": 0.92}, "net_spin_moment_μB_per_formula_unit": 2.0}, "list_of_orders": [{"order": "parallel spins", "energy_meV_per_magnetic_atom": 0}, {"order": "spins opposed in none of the Yb1–Yb1 pairs at 3.40 Å, none at 3.49 Å, half of the Yb1–Yb2 pairs at 3.97 Å and none at 4.08 Å", "energy_meV_per_magnetic_atom": 0.1}, {"order": "spins opposed in none of the Yb1–Yb1 pairs at 3.40 Å, half at 3.49 Å, 1/4 of the Yb1–Yb2 pairs at 3.97 Å and 1/4 at 4.08 Å", "energy_meV_per_magnetic_atom": 0.2}, {"order": "spins opposed in all of the Yb1–Yb1 pairs at 3.40 Å, half at 3.49 Å, half of the Yb1–Yb2 pairs at 3.97 Å and half at 4.08 Å", "energy_meV_per_magnetic_atom": 0.7}]}, "structure": {"cell": {"a": 10.287, "b": 3.401, "c": 11.982}, "sites": [["Ba", "4c", 0.2464, 0.25, 0.15], ["Yb", "4c", 0.0787, 0.25, 0.8921], ["Yb", "4c", 0.0723, 0.25, 0.389], ["O", "4c", 0.0692, 0.25, 0.5734], ["O", "4c", 0.2919, 0.25, 0.8424], ["O", "4c", 0.3862, 0.25, 0.5167], ["O", "4c", 0.4789, 0.25, 0.283]], "relaxed_in": "r²SCAN", "starting_structure": "a calculated one from the Materials Project"}, "ground_state": {"method": "r²SCAN", "program": "dft", "energy_above_hull_meV_per_atom": 0}, "notes_on_the_results": {"notes": ["By their coarse meshes of k-points, the list's energies can be several meV off.", "The lowest orders that were compared lie within 1 meV per magnetic atom of each other, so in this method the crystal would order only below about 10 K, if at all, unless other pairs of spins couple more strongly.", "Learned potentials relaxed some other structures of this formula and put them higher, and DFT didn't calculate them, so one may still be lower.", "The magnetic order is undecided, since the lowest states are too close to rank with confidence. One of them has a net moment of 1.5 μB per formula unit, and the values are for another.", "This is the lowest state found from 54 collinear starts. The list's distances and energies, per Yb, are from rougher runs with fewer k-points, on the structure relaxed from parallel spins. In the rougher runs, an opposed order at +0.7 meV per Yb has a gap in r²SCAN that is 0.20 eV wider than parallel spins'. The list leaves out further states, from +0.2 up."]}}